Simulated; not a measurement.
{"material": "amorphous SiO₂/largely crystalline HfO₂ with an oxide layer of 50% Gd and 50% Tm", "family": "dipole layers between amorphous silica and largely crystalline hafnia", "design": {"dopant": "Tm", "codopant": "Gd", "share": 50}, "added_cations_1e14_per_cm2": {"Gd": 3.63, "Tm": 3.63}, "method": "Learned potentials made this structure. NEP89 quenched the two films, and PET-MAD relaxed them, and then, with every mass set to 25 u, melted the middle of the stack at 5000 K, held it at 3200 K for 4.5 ps, cooled it to 1400 K in 9 ps and then to 100 K, and relaxed it. r²SCAN in VASP at 420 eV (PAW, Γ point, dipole correction) then relaxed it for up to 12 steps, towards 0.12 eV/Å. Atoms tagged 0 stayed where the potentials put them, and those tagged 2 moved as one body. A threshold shift is the vacuum step of a blank, which is the same stack with a layer of HfO₂, less this stack's. The learned potential is poor for open 4f shells, so it melted Y in place of Gd, and only the DFT relaxation tells the two apart. There Gd is trivalent, with its 4f electrons held in the core, so their levels are left out of the gap. The learned potential is poor for open 4f shells, so it melted Lu in place of Tm, and only the DFT relaxation tells the two apart. There Tm is trivalent, with its 4f electrons held in the core, so their levels are left out of the gap. Our DFT code has no PAW file of Eu, Gd or Yb with 4f in the core, so VASP calculated these cells. The undoped ones are our DFT code's.", "check_against_measurements": "This method missed its check: for six elements, differences between mean shifts were 0.32 V off, where 0.25 was allowed and predicting no change gives 0.44. That supports a large change's direction, and not its size. The other quantities are unchecked. Measured with Gd alone, in other stacks: about −0.35 V from a cap of unknown dose, though +0.11 V without the gate's silicon overlayer (Caraveo-Frescas et al., Applied Physics Letters, 2012). No measured shift was compared for Tm.", "limits": "There is no silicon channel, gate metal or fixed charge, and the layer was put at the interface by hand. The potentials have no explicit long-range electrostatics. PET-MAD's energies favour large dipoles more than r²SCAN's do, so it probably exaggerates differences between layers. The slab's free faces can set its gap. The melt's height is fixed by an assumed volume for each oxide, which the added thickness mostly repeats.", "note": "This is one small glass. Its step scatters from glass to glass by 0.6 to 1.2 V, depending on the layer, so only the mean of many is a prediction. A state's shares are of its weight inside VASP's PAW spheres, and another division would give other shares.", "caution": "Some of these results are doubtful; see the notes after them.", "zero_of_the_shifts": "The blank only adds HfO₂ to HfO₂, which should shift nothing, yet its vacuum step lies 0.26 ± 0.05 V from that of the stack with no layer, for an unknown cause. So the zero of these shifts is unsure by about that much, and those from the blank were mostly more negative than the measured ones.", "threshold_shift_of_all_cells_V": {"mean": -0.281, "standard_error": 0.082, "cells": 128, "mean_from_the_stack_with_no_layer": -0.016}, "r2SCAN": {"vacuum_step_hafnia_less_silica_eV": -1.607, "slab_gap_eV": 3.944, "highest_filled_state_shares": {"Si": 0.0, "O": 0.9, "Hf": 0.03, "Tm": 0.05, "Gd": 0.01}, "lowest_empty_state_shares": {"Si": 0.0, "O": 0.19, "Hf": 0.81, "Tm": 0.0, "Gd": 0.0}, "threshold_shift_V": -0.246, "largest_force_left_eV_per_angstrom": 0.072, "dopants": {"Gd": {"effective_coordination_number": 5.2, "oxygen_bond_angstrom": 2.31, "share_of_its_oxygens_on_Si": 0.28, "share_of_its_oxygens_on_Hf": 0.67}, "Tm": {"effective_coordination_number": 4.77, "oxygen_bond_angstrom": 2.179, "share_of_its_oxygens_on_Si": 0.58, "share_of_its_oxygens_on_Hf": 0.37}}, "Si_O_Si_bridges": 42, "oxygens_on_one_Si": 12, "O_O_bonds": 0}, "structure_from_the_learned_potentials": {"cell_angstrom": [10.5, 10.5, 29.0], "elements": "Si Si Si O O O O O Si O O O O O O O O O Si O Si O O O Si O O O O O Si O Si O O Si Si O Si Si Si O O O Si O O O Si O O Si O Si Si O O O O O O O O Si O O O Si Si O Si Si Hf O O Hf Hf O Hf O O O O O O Hf O Hf O Hf Hf O O Hf Hf O O O O Hf O O Hf O O O O Hf Hf Hf O Hf O O O O O Hf O O O O O Hf O Hf Hf O Hf O O O Hf O Hf O O O O O Hf O O O O O O O O Tm Tm Gd Gd Tm Tm O Gd O Gd O O O O O", "tags": "10100011001001011011010010101011010110001111011001101101000110010101100012212221222112122222121212221112112111221111212111212122111122222121112111111111111111111111", "positions_angstrom": [[6.183, 9.271, 10.636], [5.356, 6.507, 5.788], [5.596, 1.501, 9.082], [4.18, 5.397, 5.627], [1.628, 4.806, 5.555], [1.114, 8.47, 7.722], [5.033, 2.362, 10.334], [7.976, 7.451, 14.474], [8.049, 5.33, 6.0], [6.78, 2.412, 8.453], [1.973, 1.432, 10.068], [6.089, 2.103, 5.936], [2.906, 4.525, 7.851], [3.355, 2.017, 12.337], [0.042, 10.028, 5.923], [9.049, 3.207, 11.686], [5.903, 8.452, 15.698], [6.75, 5.894, 5.194], [3.137, 5.548, 9.116], [5.362, 9.585, 12.061], [1.043, 8.726, 6.13], [5.427, 8.117, 9.752], [2.514, 9.02, 5.57], [9.442, 9.755, 8.256], [0.541, 1.842, 9.383], [4.476, 9.098, 7.474], [1.869, 7.469, 11.849], [7.927, 3.803, 6.508], [7.051, 10.265, 14.202], [8.487, 1.21, 6.705], [9.813, 4.282, 10.679], [2.302, 10.136, 12.019], [0.017, 8.71, 8.88], [10.469, 5.36, 11.712], [3.513, 2.834, 5.914], [2.09, 1.2, 11.686], [9.697, 1.672, 11.754], [0.571, 7.324, 5.469], [4.574, 1.642, 6.287], [4.758, 7.742, 8.308], [4.88, 2.484, 11.901], [9.834, 1.126, 10.238], [6.127, 0.113, 9.702], [4.573, 0.122, 17.53], [0.358, 5.767, 5.908], [0.339, 3.407, 9.755], [0.743, 9.207, 10.213], [5.62, 6.753, 7.371], [9.351, 6.058, 8.434], [1.795, 5.612, 10.031], [8.876, 5.004, 9.582], [4.083, 9.208, 5.893], [4.353, 5.3, 10.129], [1.513, 5.886, 11.611], [9.804, 0.37, 7.127], [9.698, 7.384, 9.257], [4.896, 7.964, 5.169], [0.142, 5.61, 7.529], [4.504, 1.344, 7.892], [5.797, 1.491, 12.854], [2.486, 5.158, 12.657], [0.369, 1.413, 7.832], [4.37, 0.25, 5.469], [6.35, 7.206, 14.741], [9.456, 5.36, 5.173], [0.034, 9.06, 12.806], [3.315, 7.041, 8.474], [1.206, 8.944, 11.75], [5.619, 10.422, 13.427], [8.207, 6.273, 7.32], [3.06, 4.377, 6.228], [7.349, 2.369, 6.916], [8.346, 7.585, 19.363], [9.85, 5.231, 23.775], [6.354, 8.038, 23.83], [4.443, 7.385, 19.389], [1.104, 9.189, 23.399], [9.852, 10.481, 23.776], [8.101, 3.939, 23.404], [1.145, 0.288, 18.352], [1.102, 7.719, 22.009], [1.101, 5.195, 21.817], [2.851, 5.232, 23.771], [2.197, 3.896, 19.517], [9.106, 1.35, 15.718], [2.852, 1.356, 22.301], [6.117, 2.541, 15.526], [8.104, 9.188, 23.404], [6.349, 2.789, 23.831], [6.351, 1.352, 22.306], [1.102, 3.939, 23.399], [8.1, 2.468, 22.017], [0.648, 2.528, 17.214], [2.853, 6.606, 22.301], [8.612, 5.841, 15.909], [4.611, 10.445, 21.818], [7.8, 4.499, 17.41], [2.853, 8.042, 23.826], [4.608, 5.196, 21.819], [4.603, 3.939, 23.401], [2.753, 1.389, 20.195], [4.167, 7.682, 17.526], [1.249, 9.45, 19.779], [8.103, 7.718, 22.015], [3.639, 4.039, 15.806], [4.868, 5.36, 18.774], [8.101, 5.192, 21.821], [0.98, 2.257, 19.244], [0.594, 7.704, 16.699], [4.077, 9.21, 16.286], [4.605, 7.72, 22.013], [9.85, 1.353, 22.304], [2.881, 6.335, 20.196], [8.165, 1.371, 18.048], [9.01, 7.016, 17.529], [6.41, 7.191, 20.062], [8.102, 10.443, 21.821], [8.225, 0.249, 19.695], [6.352, 5.229, 23.778], [10.158, 3.849, 19.023], [4.785, 2.659, 18.867], [9.284, 3.951, 15.402], [1.101, 10.445, 21.817], [9.087, 2.998, 17.336], [9.855, 8.041, 23.827], [4.49, 0.628, 19.447], [4.606, 9.189, 23.402], [1.1, 2.468, 22.01], [0.948, 5.596, 19.345], [1.254, 5.624, 17.393], [6.346, 0.901, 20.205], [9.799, 6.448, 20.2], [6.354, 6.603, 22.305], [4.603, 2.47, 22.011], [9.852, 6.604, 22.303], [6.353, 10.479, 23.78], [2.854, 10.482, 23.769], [5.454, 7.039, 13.44], [2.85, 2.792, 23.825], [1.092, 7.787, 18.719], [4.087, 4.105, 19.987], [9.6, 9.149, 19.916], [9.853, 2.791, 23.828], [7.481, 9.279, 18.494], [2.008, 1.946, 15.07], [3.378, 9.218, 19.731], [6.501, 5.809, 15.597], [7.632, 8.84, 11.12], [8.75, 0.857, 12.717], [8.519, 9.081, 12.954], [4.454, 5.718, 12.17], [5.572, 4.188, 16.941], [1.462, 4.149, 15.708], [4.043, 2.284, 14.684], [0.749, 0.572, 16.119], [9.873, 9.29, 16.313], [7.853, 10.056, 16.432], [4.416, 10.48, 14.511], [7.844, 2.299, 14.249], [10.498, 6.395, 15.315], [2.062, 9.044, 16.059], [0.723, 1.792, 12.347], [5.171, 3.838, 12.684], [9.937, 1.33, 20.207]]}, "structure_after_r2SCAN": {"cell_angstrom": [10.5, 10.5, 29.0], "elements": "Si Si Si O O O O O Si O O O O O O O O O Si O Si O O O Si O O O O O Si O Si O O Si Si O Si Si Si O O O Si O O O Si O O Si O Si Si O O O O O O O O Si O O O Si Si O Si Si Hf O O Hf Hf O Hf O O O O O O Hf O Hf O Hf Hf O O Hf Hf O O O O Hf O O Hf O O O O Hf Hf Hf O Hf O O O O O Hf O O O O O Hf O Hf Hf O Hf O O O Hf O Hf O O O O O Hf O O O O O O O O Tm Tm Gd Gd Tm Tm O Gd O Gd O O O O O", "tags": "10100011001001011011010010101011010110001111011001101101000110010101100012212221222112122222121212221112112111221111212111212122111122222121112111111111111111111111", "positions_angstrom": [[6.168, 9.253, 10.576], [5.356, 6.507, 5.788], [5.601, 1.484, 9.069], [4.18, 5.397, 5.627], [1.628, 4.806, 5.555], [1.114, 8.47, 7.722], [4.962, 2.302, 10.308], [7.584, 7.348, 14.301], [8.049, 5.33, 6.0], [6.78, 2.412, 8.453], [1.911, 1.438, 10.06], [6.089, 2.103, 5.936], [2.906, 4.525, 7.851], [3.214, 2.111, 12.304], [0.042, 10.028, 5.923], [8.928, 3.176, 11.637], [5.632, 8.457, 15.717], [6.75, 5.894, 5.194], [3.081, 5.554, 9.11], [5.155, 9.54, 11.852], [1.043, 8.726, 6.13], [5.48, 8.064, 9.709], [2.514, 9.02, 5.57], [9.442, 9.755, 8.256], [0.486, 1.847, 9.376], [4.476, 9.098, 7.474], [1.783, 7.443, 11.867], [7.927, 3.803, 6.508], [6.791, 10.11, 14.012], [8.487, 1.21, 6.705], [9.708, 4.258, 10.653], [2.252, 10.158, 12.018], [0.017, 8.71, 8.88], [10.357, 5.349, 11.675], [3.513, 2.834, 5.914], [1.987, 1.211, 11.672], [9.571, 1.631, 11.709], [0.571, 7.324, 5.469], [4.574, 1.642, 6.287], [4.758, 7.742, 8.308], [4.769, 2.485, 11.859], [9.754, 1.118, 10.189], [6.173, 0.093, 9.642], [4.052, 0.079, 17.249], [0.358, 5.767, 5.908], [0.266, 3.407, 9.749], [0.724, 9.208, 10.222], [5.62, 6.753, 7.371], [9.351, 6.058, 8.434], [1.715, 5.641, 9.996], [8.805, 5.0, 9.547], [4.083, 9.208, 5.893], [4.254, 5.254, 10.157], [1.4, 5.873, 11.576], [9.804, 0.37, 7.127], [9.704, 7.378, 9.261], [4.896, 7.964, 5.169], [0.142, 5.61, 7.529], [4.504, 1.344, 7.892], [5.571, 1.396, 12.793], [2.329, 5.084, 12.63], [0.369, 1.413, 7.832], [4.37, 0.25, 5.469], [5.982, 7.237, 14.697], [9.456, 5.36, 5.173], [0.004, 9.089, 12.826], [3.315, 7.041, 8.474], [1.167, 8.946, 11.764], [5.375, 10.295, 13.253], [8.207, 6.273, 7.32], [3.06, 4.377, 6.228], [7.349, 2.369, 6.916], [7.885, 7.55, 19.106], [9.364, 5.18, 23.481], [5.868, 7.987, 23.536], [3.968, 7.3, 19.133], [0.618, 9.138, 23.105], [9.366, 10.43, 23.482], [7.615, 3.887, 23.11], [0.672, 0.218, 18.126], [0.616, 7.668, 21.715], [0.615, 5.144, 21.523], [2.365, 5.18, 23.477], [1.738, 3.847, 19.259], [8.764, 1.348, 15.528], [2.366, 1.304, 22.007], [5.856, 2.385, 15.452], [7.618, 9.137, 23.11], [5.863, 2.737, 23.537], [5.865, 1.301, 22.012], [0.616, 3.888, 23.105], [7.614, 2.416, 21.723], [0.256, 2.479, 16.985], [2.367, 6.554, 22.007], [8.224, 5.794, 15.697], [4.125, 10.393, 21.524], [7.472, 4.477, 17.206], [2.367, 7.99, 23.532], [4.122, 5.144, 21.525], [4.117, 3.888, 23.107], [2.306, 1.354, 19.923], [3.714, 7.579, 17.27], [0.764, 9.353, 19.517], [7.617, 7.667, 21.721], [3.342, 3.931, 15.6], [4.402, 5.281, 18.585], [7.615, 5.141, 21.527], [0.53, 2.2, 19.008], [0.143, 7.676, 16.424], [3.665, 9.108, 16.051], [4.119, 7.668, 21.719], [9.364, 1.302, 22.01], [2.378, 6.304, 19.924], [7.732, 1.365, 17.832], [8.593, 7.009, 17.288], [5.935, 7.127, 19.795], [7.616, 10.392, 21.527], [7.755, 0.22, 19.448], [5.866, 5.178, 23.484], [9.735, 3.79, 18.789], [4.316, 2.578, 18.611], [8.886, 3.921, 15.156], [0.615, 10.393, 21.523], [8.707, 2.944, 17.075], [9.369, 7.989, 23.533], [4.011, 0.546, 19.184], [4.12, 9.138, 23.108], [0.614, 2.417, 21.716], [0.476, 5.532, 19.068], [0.811, 5.547, 17.127], [5.862, 0.855, 19.932], [9.335, 6.41, 19.927], [5.868, 6.551, 22.011], [4.117, 2.418, 21.718], [9.366, 6.553, 22.009], [5.867, 10.428, 23.486], [2.368, 10.43, 23.476], [4.956, 7.213, 13.485], [2.364, 2.74, 23.531], [0.62, 7.729, 18.434], [3.613, 3.993, 19.742], [9.144, 9.107, 19.655], [9.367, 2.739, 23.534], [7.012, 9.247, 18.305], [1.73, 1.811, 14.935], [2.912, 9.159, 19.447], [6.098, 5.782, 15.454], [7.576, 8.842, 11.18], [8.614, 0.816, 12.663], [8.464, 9.026, 13.028], [4.315, 5.669, 12.2], [5.239, 4.123, 16.8], [1.163, 4.076, 15.447], [3.772, 2.076, 14.65], [0.358, 0.499, 15.893], [9.424, 9.238, 15.925], [7.39, 10.097, 16.244], [4.148, 10.305, 14.314], [7.53, 2.351, 14.014], [10.066, 6.386, 15.057], [1.652, 8.977, 15.841], [0.594, 1.769, 12.305], [5.221, 3.815, 12.615], [9.468, 1.288, 19.947]]}, "notes_on_the_results": {"known_limit": "Where our DFT code holds a lanthanide's 4f shell in the core, it uses pslibrary's PAW files with an added f projector. That projector was set by agreement with VASP, so a repeat in VASP isn't wholly independent. "}, "run_times": ["melt and quench of 2 cells with the learned potential PET-MAD, 64 runs (164 atoms): 3,252 to 5,712 s each on 4 vCPUs (AMD EPYC, Intel Xeon).", "r²SCAN relaxation in VASP, 128 runs (164 atoms): 1,380 to 11,804 s each on 16 vCPUs (AMD EPYC, Intel Xeon).", "HSE06 single point in VASP, 4 runs (164 atoms): 1,364 to 2,276 s each on 16 vCPUs (AMD EPYC)."]}